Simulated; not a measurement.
{"formula": "FePd2Zn", "space_group": "P4/mmm", "property": "relaxed structure and formation energy", "method": {"name": "r²SCAN", "program": "dft", "known_error": "On magnetic metals in our tests, it missed measured formation enthalpies by 0.08 eV per atom and volumes by 2% on average. Its competing phases and elements may have used any of our builds. Put on one zero, their energies agreed within 0.13 meV per atom in nine of ten, but about one magnetic run in fifty ended in another state."}, "notes": ["A learned potential took the relaxation's first steps, and DFT finished it. No distortion of lower symmetry was looked for, except any that an order of spins or orbitals brings, so the crystal may be unstable against one.", "The hull is built from a list of measured and predicted phases of these elements, in the same method. Most of those were relaxed by a learned potential and then loosely by DFT, which in a few left the potential's cell as it was.", "In our tests the cohesive energies of 22 transition metals missed by 0.4 eV per atom on average, and a compound carries its elements' errors in proportion.", "The states at the Fermi level are averaged over about 0.1 eV.", "The formation energy is relative to ferromagnetic bcc Fe, fcc Pd (ferromagnetic in r²SCAN, unlike the real metal; the moments lower that metal by about 10 meV per Pd atom) and hcp Zn.", "r²SCAN puts the magnetic metals Cr, Fe and Co too low in energy beside many of their compounds, so one that has been made can seem unstable, most of all where that element is among its competing phases. In our tests, the formation energies of CoSb, Co₂P, Zr₂Co, HfCo₂, FeGe, FeSi and Cr₃Si lay about 0.1 to 0.2 eV per atom above measured ones, but those of Pt's alloys with Cr or Fe (CrPt₃, FePt, FePt₃ and Fe₃Pt) lay about as far below.", "r²SCAN can give a metal moments that are too large, or that the real one lacks, and can choose the wrong order."], "values": {"formation_energy_eV_per_atom": -0.338, "energy_above_hull_meV_per_atom": 26, "cohesive_energy_eV_per_atom": 3.92, "band_gap_eV": 0.0, "states_at_fermi_level_per_eV_per_atom": 0.45, "unenhanced_sommerfeld_coefficient_mJ_per_K2_per_mol_of_atoms": 1.06, "density_g_per_cm3": 10.02, "volume_Å3_per_atom": 13.84, "magnetic_order": "ferromagnetic", "kind_of_order_is_decided_in_this_method": true, "net_moment_μB_per_formula_unit": 3.57, "dimensions_of_bonding": 3, "is_polar": false, "nearest_neighbours_Å": {"Pd–Zn": 2.64, "Fe–Pd": 2.67}, "neighbours": {"Fe": "8 Pd at 2.67 Å and 4 Fe at 2.80 Å [cuboctahedron]", "Pd": "4 Zn at 2.64 Å, 4 Fe at 2.67 Å and 4 Pd at 2.80 Å [cuboctahedron]", "Zn": "8 Pd at 2.64 Å and 4 Zn at 2.80 Å [cuboctahedron]"}, "shortest_distances_of_other_pairs_Å": {"Fe–Zn": 3.54}, "lowest_mixture_of_other_formulas": [{"formula": "Pd5Zn3", "space_group": "Pbam", "share_of_atoms": 0.667, "formation_energy_eV_per_atom": -0.512, "structure_is_by_analogy": true}, {"formula": "Fe3Pd", "space_group": "P4/nmm", "share_of_atoms": 0.333, "formation_energy_eV_per_atom": -0.07, "structure_is_from": "our own calculations"}], "energy_above_that_mixture_meV_per_atom": 26}, "structure": {"cell": {"a": 2.797, "c": 7.076}, "sites": [["Fe", "1a", 0, 0, 0], ["Pd", "2h", 0.5, 0.5, 0.2528], ["Zn", "1b", 0, 0, 0.5]], "relaxed_in": "r²SCAN", "before_relaxation": {"source": "a calculated one from the Alexandria database", "space_group": "P4/mmm", "cell": {"a": 2.822, "c": 7.132}, "sites": [["Fe", "1a", 0, 0, 0], ["Pd", "2h", 0.5, 0.5, 0.2502], ["Zn", "1b", 0, 0, 0.5]]}}, "notes_on_the_results": {"notes": ["Another structure of this formula, one built by analogy with a form of MnPd₂Zn, in space group Fm-3m, lies 25 meV per atom above the crystal."]}, "run_times": {"relaxation_and_ground_state": ["The learned potential PET-OMat, first guess at the structure, which DFT may not use (4 atoms): 9 s on 4 vCPUs (AMD EPYC).", "r²SCAN single point, 12 runs: from 6 s (4 atoms, 768 k-points, light settings) to 25 s (16 atoms, 196 k-points, spin-polarised, light settings) on 4 vCPUs (AMD EPYC), summing to 2.8 min.", "r²SCAN single point, 4 runs (16 atoms, spin-polarised): from 13 s (192 k-points, light settings) to 39 s (1,156 k-points) on 16 vCPUs (AMD EPYC), summing to 86 s.", "r²SCAN relaxation (4 atoms, 726 k-points, spin-polarised, 6 steps): 19 s on 4 vCPUs (AMD EPYC).", "r²SCAN relaxation, 6 runs (spin-polarised): from 11 s (8 atoms, 507 k-points, 5 steps) to 69 s (16 atoms, 1,156 k-points, 5 steps) on 16 vCPUs (AMD EPYC), summing to 3.4 min.", "r²SCAN single point (8 atoms, 384 k-points, spin-polarised, light settings): 35 s on 4 vCPUs (AMD EPYC).", "r²SCAN single point with band energies (4 atoms, 4,624 k-points, bands at 355 k-points, spin-polarised): 14 s on 16 vCPUs (AMD EPYC).", "Together these used 96 vCPU-minutes."]}}